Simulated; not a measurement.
{"formula": "SnAs", "space_group": "I4mm", "property": "orbital make-up of the electronic states", "method": {"name": "r²SCAN+rVV10, with Löwdin's projections of the states", "program": "our DFT code", "known_error": "In our tests on 61 crystals, our DFT code and VASP agreed within 0.05 eV on a centre and 1 point on a share nine times in ten, but another choice of orbitals often changes a share by 10 to 60% of itself, and typically moves a centre by 0.1 eV, or by 0.3 for an early metal's d and 0.7 for a metal's p."}, "notes": ["Our DFT code projects the states on free atoms' orbitals, made orthogonal by Löwdin's method, and our own script averages over energy, so counts and shares are approximate.", "A shell's centre is the mean energy of the middle 80% of its filled states, over all its element's atoms, and its marks are the means around their 10% and 90% points. Its count includes its share of the bonds, so a formally empty shell has one too.", "Energies are from the Fermi level, and states are counted down to −17 eV. A shell may have gaps between its marks, so its centre is a mean and needn't be a level. Weight in a distant band can pull a mark far out, and the centre too.", "Densities of states are of both spins, and are converged to about 5%, except beside narrow peaks and in dips. Those at the Fermi level are averaged over about 0.1 eV, so beside a steep edge they take in its tail.", "The rest of the states lies in shells that aren't named, such as most elements' outer s, or in no orbital, as between the atoms.", "These states are calculated without spin–orbit coupling, which would split Sn 5p."], "structure": {"cell": {"a": 3.956, "c": 6.274}, "sites": [["Sn", "2a", 0, 0, 0], ["As", "2a", 0, 0, 0.4295]], "relaxed_in": "r²SCAN+rVV10", "starting_structure": "a calculated one from the Alexandria database"}, "values": {"filled_shells": {"Sn 5s": {"electrons_per_atom": 1.5, "centre_eV": -6.98, "lower_mark_eV": -11.5, "upper_mark_eV": -1.8}, "Sn 5p": {"electrons_per_atom": 2.1, "centre_eV": null, "lower_mark_eV": null, "upper_mark_eV": -1.1}, "As 4s": {"electrons_per_atom": 1.7, "centre_eV": -10.98, "lower_mark_eV": -12.7, "upper_mark_eV": -5.2}, "As 4p": {"electrons_per_atom": 3.6, "centre_eV": -3.38, "lower_mark_eV": -7.5, "upper_mark_eV": -1.1}}, "states_at_the_fermi_level_per_eV_per_atom": 0.25, "mean_states_per_eV_per_atom_in_ranges_from_the_fermi_level": {"−1.5 to 0 eV": 0.37, "−0.3 to 0 eV": 0.25, "0 to 0.3 eV": 0.27, "0 to 1.5 eV": 0.33}, "shares_at_the_fermi_level_percent": {"As 4p": 36, "Sn 5p": 35, "Sn 5s": 22, "As 4s": 5, "the rest": 3}, "states_at_the_fermi_level_per_eV_per_atom_of_its_element": {"Sn 5s": 0.11, "Sn 5p": 0.18, "As 4s": 0.028, "As 4p": 0.18}}, "ground_state": {"method": "r²SCAN+rVV10", "program": "our DFT code", "energy_above_hull_meV_per_atom": 0, "magnetic_order": "none"}, "notes_on_the_results": {"notes": ["Part of Sn 5p lies far down, among the s bands, which pull its lower mark down to −11.7 eV, and can pull its centre too, which comes out at −4.26 eV, so neither is given as a value.", "Within 1.5 eV of the Fermi level the density of states, per eV and atom and averaged over about 0.1 eV, is highest (0.58) at the lower end of that range. Within 1.5 eV of the Fermi level it is lowest (0.11) at +1.40 eV."]}, "run_times": {"this_property": ["Our DFT code, r²SCAN+rVV10 single point with density of states (2 atoms, 11×11×11 k-mesh, 21×21×21 k-mesh for the density of states): 25 s on 4 vCPUs (AMD EPYC)."]}}